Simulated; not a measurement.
{"formula": "Na4Y3CrS8", "space_group": "R-3m", "property": "Bader charges", "method": {"name": "r²SCAN, with Bader's analysis of the density", "program": "our DFT code", "known_error": "In our tests on over 100 crystals, our DFT code's and VASP's mean charges of an element differed by 0.01 e in the median, and by about 0.3 e at most, in perchlorates, where our DFT code's match a calculation with all the electrons."}, "notes": ["Sites are numbered by element in the order of the structure's list, and are given only where an element's atoms differ by 0.05 e or more.", "A Bader charge is not an oxidation state: in a salt it's usually smaller, and in an alloy it also counts how the atoms share the space.", "Our own script averages the atoms' charges, and gives any maximum of the density on a bond between two like atoms of a non-metal or metalloid to those atoms.", "The remaining notes are on the crystal's structure and ground state.", "r²SCAN can choose the wrong magnetic order, or give one to a crystal that really has none."], "caution": "The crystal's structure or ground state is in some doubt; see the notes after the results.", "values": {"mean_charges_e": {"Na": 0.86, "Y": 2.02, "Cr": 1.46, "S": -1.37}, "charges_of_unlike_sites_e": {"S1": -1.44, "S2": -1.35}, "mean_basin_volumes_Å3": {"Na": 9.3, "Y": 14.1, "Cr": 10.8, "S": 31.8}}, "structure": {"cell": {"a": 7.757, "c": 19.83}, "sites": [["Na", "3a", 0, 0, 0], ["Na", "9e", 0.5, 0, 0], ["Y", "9d", 0.5, 0, 0.5], ["Cr", "3b", 0, 0, 0.5], ["S", "6c", 0, 0, 0.2438], ["S", "18h", 0.1553, 0.8447, 0.573]], "relaxed_in": "r²SCAN", "starting_structure": "a calculated one from the Alexandria database"}, "ground_state": {"method": "r²SCAN", "program": "our DFT code", "energy_above_hull_meV_per_atom": 49, "magnetic_order": "antiferromagnetic"}, "notes_on_the_results": {"notes": ["The remaining notes are on the crystal's structure and ground state.", "Without a U, the gap in r²SCAN of a compound with moments on an open d shell can be several times too narrow."]}, "run_times": {"this_property": ["Our DFT code, r²SCAN single point with Bader charges (32 atoms, 64 k-points, spin-polarised): 87 s on 16 vCPUs (Intel Xeon)."]}}